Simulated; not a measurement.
{"formula": "Sr5TeSe4", "space_group": "I4/m", "property": "surface energy and band edges", "of": {"face": "(1 1 0)", "termination": "half a plane of SrTe, with SrSe at 1.42 Å beneath it as cut"}, "method": {"name": "r²SCAN+rVV10 on a slab, with HSE06 for the band edges that are marked so", "program": "dft", "known_error": "In our tests on ten faces, ionisation energies were on average 0.4 eV off in HSE06 and 0.8 in r²SCAN, and up to 1.1 and 1.7 too low (MgO), and seven faces' affinities 0.3 and 0.4 eV off on average, and up to 0.9 and 1.2; the surface energy is untested."}, "notes": ["The band edges are the crystal's own, and leave out the face's states in the gap.", "The cut leaves half of one plane on each side, and a face that ends in a whole plane can have very different values.", "The cut breaks 8.9 Sr–Se (3.13 to 3.18 Å) and 4.5 Sr–Te (3.27 Å) bonds per nm², for the two new faces together.", "The slab is bare and stoichiometric. A learned potential (PET-OMat) chose its cut and starting positions, from which r²SCAN+rVV10 relaxed it, with its middle held. A reconstruction may have been missed.", "The remaining notes are on the crystal's structure and ground state.", "The gap in r²SCAN+rVV10 is typically 20 to 30% too narrow, by our tests.", "With spin–orbit coupling a gap in r²SCAN+rVV10 is usually too narrow, so it needn't be nearer the real one than the gap without."], "values": {"surface_energy_J_per_m2": 0.71, "ionisation_energy_eV": 5.04, "electron_affinity_eV": 2.59, "ionisation_energy_hse06_eV": 5.28, "electron_affinity_hse06_eV": 2.4, "gap_at_face_eV": 2.22, "filled_surface_states_above_valence_top_eV": 0.23, "tensile_surface_stress_averaged_over_directions_N_per_m": 0.6, "outer_atoms_move_out_from_slab_middle_A": {"Sr": -0.16, "Te": 0.24}}, "structure": {"cell": {"a": 10.001, "c": 6.344}, "sites": [["Sr", "2a", 0, 0, 0], ["Sr", "8h", 0.1907, 0.3953, 0], ["Te", "2b", 0, 0, 0.5], ["Se", "8h", 0.1025, 0.6991, 0]], "relaxed_in": "r²SCAN+rVV10", "starting_structure": "a calculated one from the Alexandria database", "slab": {"atoms": 60, "thickness_A": 21.2, "surface_cell": {"a": 6.34, "b": 14.14, "gamma": 90.0}}}, "ground_state": {"method": "r²SCAN+rVV10", "program": "dft", "energy_above_hull_meV_per_atom": 18, "magnetic_order": "none"}, "notes_on_the_results": {"notes": ["The values leave out spin–orbit coupling, which takes the crystal's gap from 2.45 to 2.27 eV, and can move both band edges.", "Another cut of this face gives 0.69 J/m², as the mean of its two sides."]}, "run_times": {"this_property": ["The learned potential PET-OMat, first guess at the structure, which DFT may not use (10 atoms): 6 s on 4 vCPUs (AMD EPYC).", "The learned potential PET-OMat, screening and relaxations of candidate slabs, 3 runs (at most 128 atoms): from 27 s (1 face) to 2.5 min (14 faces) on 16 vCPUs, summing to 3.6 min.", "r²SCAN+rVV10 relaxation in a fixed cell, 8 runs (cell with vacuum): from 13 s (40 atoms, 4 k-points, 4 steps) to 65 s (60 atoms, 6 k-points, 4 steps) on 16 vCPUs, summing to 4.4 min.", "r²SCAN+rVV10 single point, 11 runs: from 8 s (20 atoms, 32 k-points) to 69 s (60 atoms, 8 k-points, cell with vacuum) on 16 vCPUs (Intel Xeon), summing to 5.7 min.", "r²SCAN+rVV10 single point, 6 runs: from 10 s (10 atoms, 32 k-points) to 61 s (40 atoms, 2 k-points, cell with vacuum) on 4 vCPUs (Intel Xeon), summing to 3.1 min.", "r²SCAN+rVV10 single point with band energies, 4 runs (cell with vacuum): from 67 s (60 atoms, 8 k-points, bands at 15 k-points) to 3.3 min (60 atoms, 8 k-points, bands at 14 k-points) on 16 vCPUs, summing to 7.2 min.", "r²SCAN+rVV10 single point with band energies, 2 runs (10 atoms, bands at 1 k-point): 11 s (24 k-points) and 12 s (45 k-points) on 4 vCPUs (Intel Xeon).", "HSE06 single point with band energies (10 atoms, 45 k-points, bands at 3 k-points): 26 s on 16 vCPUs (AMD EPYC).", "HSE06 single point, 4 runs (cell with vacuum): from 21 s (20 atoms, 4 k-points) to 82 s (40 atoms, 4 k-points) on 16 vCPUs, summing to 3.6 min.", "Together these used 6.9 vCPU-hours.", "These runs were for 4 cuts of its faces together."]}}